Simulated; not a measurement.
{"formula": "YNiGe3", "space_group": "Cmmm", "property": "sound speeds, the Debye temperature, and rough estimates of the thermal conductivity", "method": {"name": "Christoffel's equation for sound, starting from the crystal as relaxed in r²SCAN", "program": "VASP 6.6.1", "run_in": "r²SCAN", "by_quantity": ["Debye temperature, longitudinal speed of sound, transverse speed of sound: r²SCAN, from the elastic constants"], "in_general": "The elastic constants, from strained cells in the ground state's own method, give the speeds and the Debye temperature. Cahill's model gives the conductivity of a glass, and Slack's formula a rough one for the crystal, with no scattering calculated and the anharmonicity guessed from Poisson's ratio. In our test on 51 measured crystals, with r²SCAN's elastic constants, Slack's was typically off by a factor of 2.6, either way. The ground state's own program gives the stresses. Our own scripts fit the elastic constants to them, and apply the published formulas."}, "caution": "Some of these results are doubtful; see the notes after them.", "structure": {"cell": {"a": 4.079, "b": 21.49, "c": 4.084}, "sites": [["Y", "4i", 0, 0.1689, 0], ["Ni", "4j", 0, 0.3899, 0.5], ["Ge", "4i", 0, 0.4427, 0], ["Ge", "4j", 0, 0.0575, 0.5], ["Ge", "4j", 0, 0.2835, 0.5]], "relaxed_in": "r²SCAN", "starting_structure": "a calculated one from the Materials Project"}, "values": {"longitudinal_sound_speed_of_a_polycrystal_in_km/s": 5.4, "shear_sound_speed_of_a_polycrystal_in_km/s": 3.16, "Debye_mean_of_the_sound_speeds_in_km/s": 3.49, "highest_sound_speed_in_any_direction_in_km/s": 6.15, "lowest_sound_speed_in_any_direction_in_km/s": 2.81, "acoustic_impedance_of_a_polycrystal_in_MRayl": 36.6, "Debye_temperature_from_the_elastic_constants_in_K": 398, "least_lattice_thermal_conductivity_at_300_K_by_Cahill's_model_in_W/(m_K)": 0.86, "lattice_thermal_conductivity_at_300_K_by_Slack's_formula_in_W/(m_K)": null}, "notes_on_the_results": {"notes": ["Sound, from the elastic constants by VASP's r²SCAN: in a polycrystal 5.40 km/s lengthwise and 3.16 in shear, from a bulk modulus of 107 GPa, a shear modulus of 67.9 GPa and a density of 6.78 g/cm³. Its acoustic impedance is 36.6 MRayl.", "The three waves' speeds in km/s are 5.39, 3.32 and 2.92 along a; 6.15, 3.32 and 2.81 along b; 5.29, 2.92 and 2.81 along c. Over all directions they range from 2.81 to 6.15.", "Debye temperature: 398 K, from a mean speed of 3.49 km/s, which is over the single crystal's directions and weights the slowest waves most.", "Cahill's model gives 0.86 W/(m K) at 300 K for the conductivity that its lattice would have as a glass, which is roughly the least that it could have.", "In r²SCAN it is a metal, whose electrons carry and scatter heat, so Slack's estimate is left out.", "A strain moves atoms by up to 0.10 Å, so a constant may depend on the strain's size."]}, "run_times": {"this_calculation": ["The learned potential PET-OMat, finite-difference Hessian to precondition DFT's relaxation, 7 runs (10 atoms): 8 to 15 s each on 4 vCPUs (AMD EPYC), summing to 67 s.", "VASP, r²SCAN relaxation in a fixed cell for the elastic constants, 7 runs (10 atoms, 14×14×14 k-mesh): from 77 min (3 steps) to 7.3 h (6 steps) on 32 vCPUs, summing to 26 h.", "VASP, r²SCAN single point for the elastic constants (10 atoms, 14×14×14 k-mesh): 38 min on 16 vCPUs (AMD EPYC).", "Together these used 835 vCPU-hours."]}}